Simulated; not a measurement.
{"formula": "Sc3RuGa2AlGe2", "space_group": "Amm2", "property": "Bader charges", "method": {"name": "r²SCAN, with Bader's analysis of the density", "program": "our DFT code", "known_error": "In our tests on over 100 crystals, our DFT code's and VASP's mean charges of an element differed by 0.01 e in the median, and by about 0.3 e at most, in perchlorates, where our DFT code's match a calculation with all the electrons."}, "notes": ["A Bader charge is not an oxidation state: in a salt it's usually smaller, and in an alloy it also counts how the atoms share the space.", "Our own script averages the atoms' charges, and gives any maximum of the density on a bond between two like atoms of a non-metal or metalloid to those atoms.", "Electrons between the atoms, as in an electride, count as an atom's unless the density has a maximum there."], "structure": {"cell": {"a": 4.079, "b": 11.568, "c": 6.619}, "sites": [["Sc", "2a", 0, 0, 0], ["Sc", "4d", 0, 0.2091, 0.3749], ["Ru", "2a", 0, 0, 0.5801], ["Ga", "4e", 0.5, 0.12, 0.6986], ["Al", "2b", 0.5, 0, 0.3518], ["Ge", "4e", 0.5, 0.1648, 0.0842]], "relaxed_in": "r²SCAN", "starting_structure": "a calculated one from the Open Quantum Materials Database"}, "values": {"mean_charges_e": {"Sc": 1.54, "Ru": -2.24, "Ga": -0.14, "Al": 1.53, "Ge": -1.82}, "mean_basin_volumes_Å3": {"Sc": 11.5, "Ru": 26.0, "Ga": 16.9, "Al": 8.8, "Ge": 26.5}}, "ground_state": {"method": "r²SCAN", "program": "our DFT code", "energy_above_hull_meV_per_atom": 5, "magnetic_order": "none"}, "run_times": {"this_property": ["Our DFT code, r²SCAN single point with Bader charges (9 atoms, 648 k-points): 51 s on 4 vCPUs (AMD EPYC)."]}}